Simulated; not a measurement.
{"formula": "Na3Bi", "space_group": "Fm-3m", "property": "orbital make-up of the electronic states", "method": {"name": "r²SCAN+rVV10, with Löwdin's projections of the states", "program": "our DFT code", "known_error": "In our tests on 61 crystals, our DFT code and VASP agreed within 0.05 eV on a centre and 1 point on a share nine times in ten, but another choice of orbitals often changes a share by 10 to 60% of itself, and typically moves a centre by 0.1 eV, or by 0.3 for an early metal's d and 0.7 for a metal's p."}, "notes": ["Our DFT code projects the states on free atoms' orbitals, made orthogonal by Löwdin's method, and our own script averages over energy, so counts and shares are approximate.", "A shell's centre is the mean energy of the middle 80% of its filled states, over all its element's atoms, and its marks are the means around their 10% and 90% points. Its count includes its share of the bonds, so a formally empty shell has one too.", "Energies are from the valence-band top, and states are counted down to −17 eV. A shell may have gaps between its marks, so its centre is a mean and needn't be a level. Weight in a distant band can pull a mark far out, and the centre too.", "The shares of the highest filled and the lowest empty state are means over any states that are degenerate with them. Those within 0.3 eV can differ, since a flatter band nearby can outweigh that state.", "These states are calculated without spin–orbit coupling, which would split Bi 6p, and could mix or swap the make-up of the band edges.", "The remaining notes are on the crystal's structure and ground state.", "Without spin–orbit coupling, the gap in r²SCAN+rVV10 of a compound of Pb, Bi or Po can be far wider than the real one, as it is in PbTe and Bi₂Te₃.", "With spin–orbit coupling a gap in r²SCAN+rVV10 is usually too narrow, so it needn't be nearer the real one than the gap without."], "caution": "Some of these results are doubtful; see the notes after them.", "values": {"filled_shells": {"Bi 6s": {"electrons_per_atom": 1.8, "centre_eV": -9.7, "lower_mark_eV": -9.8, "upper_mark_eV": -8.9}, "Bi 6p": {"electrons_per_atom": 4.7, "centre_eV": -1.11, "lower_mark_eV": -2.3, "upper_mark_eV": -0.3}}, "shares_within_0.3_eV_of_the_valence_band_top_percent": {"Bi 6p": 96, "the rest": 4}, "shares_within_0.3_eV_of_the_conduction_band_bottom_percent": {"Bi 6s": 27, "Bi 6p": 14, "the rest": 59}, "shares_of_the_highest_filled_state_percent": {"Bi 6p": 97, "the rest": 3}, "shares_of_the_lowest_empty_state_percent": {"Bi 6s": 32, "the rest": 68}}, "structure": {"cell": {"a": 7.564}, "sites": [["Na", "4a", 0, 0, 0], ["Na", "8c", 0.25, 0.25, 0.25], ["Bi", "4b", 0.5, 0.5, 0.5]], "relaxed_in": "r²SCAN+rVV10", "starting_structure": "a calculated one from the Materials Cloud three-dimensional crystals database, as copied in the data set Massive Atomic Diversity"}, "ground_state": {"method": "r²SCAN+rVV10", "program": "our DFT code", "energy_above_hull_meV_per_atom": 10, "magnetic_order": "none"}, "notes_on_the_results": {"notes": ["At the conduction-band bottom the band is so light that few k-points lie near it, so the shares within 0.3 eV of it may be off by 10 points.", "The rest of the states lies in shells that aren't named, such as most elements' outer s, or in no orbital, as between the atoms. At the conduction-band bottom it is so large that the named shells are a poor description. Most metals' empty p shells aren't projected on, so their neighbours' counts and shares take in part of that weight.", "The remaining notes are on the crystal's structure and ground state.", "The crystal lies 10 meV per atom above another structure of this formula, a measured one (COD 1010291) in space group P6_3/mmc."]}, "run_times": {"this_property": ["Our DFT code, r²SCAN+rVV10 single point with density of states (4 atoms, 7×7×7 k-mesh, 13×13×13 k-mesh for the density of states): 9 s on 4 vCPUs (AMD EPYC)."]}}